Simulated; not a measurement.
{"formula": "InGa3As4", "space_group": "P-43m", "property": "phonon-limited carrier mobility", "of": {"carriers": "holes"}, "method": {"name": "An attempt at the iterated Boltzmann equation with all phonons and electron–phonon matrix elements in PBEsol at the structure given, dipoles and quadrupoles included, on bands that our own script fitted to HSE06's, with spin–orbit coupling in the bands but not in the permittivities", "program": "ABINIT 10.8.3, and our DFT code for HSE06's bands"}, "notes": ["The mobility is the ordered model's. Order can split the bands' edges, and scattering by disorder is left out, so the disordered alloy's may be several times lower."], "caution": "Some of these results are doubtful; see the notes after them.", "structure": {"cell": {"a": 5.757}, "sites": [["In", "1a", 0, 0, 0], ["Ga", "3c", 0, 0.5, 0.5], ["As", "4e", 0.2596, 0.2596, 0.2596]], "relaxed_in": "r²SCAN+rVV10", "starting_structure": "an ordered model of a disordered alloy, made by putting other elements into a structure from the Materials Project or the Crystallography Open Database and relaxing it with the learned potential PET-OMat"}, "values": {"drift_mobility_300K_cm2_per_V_s": null}, "ground_state": {"method": "r²SCAN+rVV10", "program": "our DFT code", "energy_above_hull_meV_per_atom": 20, "magnetic_order": "none"}, "notes_on_the_results": {"notes": ["No value is given, since with spin–orbit coupling, PBEsol leaves only 0.01 eV between the valence and conduction states at the band edge, and may even have them in the wrong order.", "The run's numbers follow all the same, and may be far off. Its mobility at 300 K came out at 340 cm²/(V s).", "The holes lie in one valley at Γ.", "Averaged over the holes at 300 K, their conductivity mass is 0.45 mₑ and their density-of-states mass 0.66 mₑ. The mobility and that conductivity mass imply that they lose their momentum every 87 fs.", "With PBEsol's gap widened by 0.88 eV, and without spin–orbit coupling, the electronic permittivity is 11.8 and the static one 14.1. The difference between their inverses, 0.014, and the polar phonons' energy set how strongly those of long wavelength scatter. The highest phonon has 34 meV. At shorter wavelengths the scattering keeps more of PBEsol's own screening.", "With a third as many wavevectors for the carriers, the mobility is 3% lower.", "The remaining notes are on the crystal's structure and ground state.", "At its size, the gap in r²SCAN+rVV10 is typically 20 to 40% too narrow, by our tests, and can be under half the real one."], "on_the_method": {"known_error": "It leaves out defects, dopants, polarons and two-phonon scattering, and our tests, in which ten mobilities came out 0.7 to 3.2 times those measured, had no run that failed a check, as this one did."}}, "run_times": {"this_property": ["ABINIT, PBEsol search for band valleys with its ground state (8 atoms, bands with spin–orbit coupling): 40 min on 32 vCPUs (AMD EPYC).", "ABINIT, PBEsol DFPT electron–phonon coupling with its ground state and iterative Boltzmann mobilities (8 atoms, 3×3×3 q-mesh, k-meshes up to 46×46×46 near the band edge, bands with spin–orbit coupling): 3.1 h on 60 vCPUs (AMD EPYC)."]}}